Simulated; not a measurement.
{"formula": "Cu3Pd3S8", "space_group": "R-3m", "property": "band gap", "method": {"name": "HSE06, without phonons or spin–orbit coupling", "program": "dft", "known_error": "In our tests HSE06 left no gap in two magnets that are measured to have one of about 1 eV or more."}, "notes": ["The calculation keeps the crystal's symmetry, so it could miss a gap that needs orbitals or charges to order, or atoms to pair.", "The remaining notes are on the crystal's structure and ground state.", "r²SCAN can give a metal moments that are too large, or that the real one lacks, and can choose the wrong order."], "caution": "The crystal's structure or ground state is in some doubt; see the notes after the results.", "values": {"band_gap_eV": 0.0, "sizes_of_the_largest_moments_within_atomic_spheres_μB": {"Cu": 0.52}}, "structure": {"cell": {"a": 7.041, "c": 16.916}, "sites": [["Cu", "3a", 0, 0, 0], ["Cu", "6c", 0, 0, 0.381], ["Pd", "9d", 0.5, 0, 0.5], ["S", "6c", 0, 0, 0.2436], ["S", "18h", 0.1558, 0.8442, 0.0856]], "relaxed_in": "r²SCAN", "starting_structure": "a calculated one from the Alexandria database"}, "ground_state": {"method": "r²SCAN", "program": "dft", "energy_above_hull_meV_per_atom": 54, "band_gap_eV": 0.0, "magnetic_order": "antiferromagnetic"}, "notes_on_the_results": {"notes": ["The remaining notes are on the crystal's structure and ground state.", "In its magnetic order, a distortion strains the crystal by up to 0.4% and shifts atoms by up to 0.02 Å, which is averaged out in the structure that is given."]}, "run_times": {"this_property": ["HSE06 single point with band energies (28 atoms, 32 k-points, bands at 5 k-points, spin-polarised): 96 s on 32 vCPUs (AMD EPYC).", "PBEsol+U single point (28 atoms, 9 k-points, spin-polarised): 27 s on 4 vCPUs (AMD EPYC).", "HSE06 single point (28 atoms, 32 k-points, spin-polarised): 2.1 min on 32 vCPUs (AMD EPYC).", "Together these used 2.0 vCPU-hours."]}}